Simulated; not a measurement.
{"formula": "Ni2MnGa", "space_group": "Fm-3m", "property": "relaxed structure and ground state", "method": {"name": "revPBE", "program": "dft", "in_general": "The crystal is relaxed with density functional theory in a plane-wave PAW code, using revPBE, a GGA functional, with spin. DFT starts from a learned potential's guess (PET-MAD or PET-OMat) where that lies near the starting structure, and from the starting structure too where the guess goes far. A few collinear magnetic orders are tried wherever a moment survives, and the relaxation keeps the starting symmetry unless such an order lowers it. All this is at 0 K, for perfectly ordered crystals, without zero-point energy, spin–orbit coupling, a Hubbard U or long-range dispersion forces."}, "structure": {"cell": {"a": 5.849}, "sites": [["Ni", "8c", 0.25, 0.25, 0.25], ["Mn", "4a", 0, 0, 0], ["Ga", "4b", 0.5, 0.5, 0.5]], "relaxed_in": "revPBE", "starting_structure": "a calculated one from the Materials Project", "before_relaxation": {"space_group": "Fm-3m", "cell": {"a": 5.768}, "sites": [["Ni", "8c", 0.25, 0.25, 0.25], ["Mn", "4a", 0, 0, 0], ["Ga", "4b", 0.5, 0.5, 0.5]]}}, "values": {"volume_Å3_per_atom": 12.51, "density_g_per_cm3": 8.03, "formation_energy_eV_per_atom": -0.289, "band_gap_eV": 0.0, "magnetic_order": "ferromagnetic", "net_spin_moment_μB_per_formula_unit": 4.21, "largest_atomic_spin_moment_μB": 3.4}, "notes_on_the_results": {"notes": ["Relaxed Ni₂MnGa: space group Fm-3m, 4 atoms in the primitive cell, 12.51 Å³ per atom, 8.03 g/cm³", "Neighbours: Ni has 4 Mn at 2.53 Å, 4 Ga at 2.53 Å and 6 Ni at 2.92 Å. Mn has 8 Ni at 2.53 Å and 6 Ga at 2.92 Å. Ga has 8 Ni at 2.53 Å and 6 Mn at 2.92 Å.", "Formation energy: −0.289 eV per atom, from ferromagnetic fcc Ni (space group Fm-3m), α-Mn (space group I-43m, taken as ferrimagnetic, unlike the real metal) and α-Ga (space group Cmce).", "Magnetism: ferromagnetic, with a net moment of 4.21 μB per formula unit (μ₀M = 0.981 T). The moments within atomic spheres, whose radii are about 0.4 of each atom's shortest bond and so grow with it, are Ni 0.39, Mn 3.40, Ga −0.04 μB.", "This is the lowest state found from six collinear starts. On the structure relaxed from parallel spins, rougher runs with fewer k-points give the states these energies in meV per Mn, by the share of Mn–Mn pairs that are opposed: parallel, 0; 1/4 at 4.14 Å and half at 5.85 Å, +48; half at 4.14 Å and all at 5.85 Å, +61; 2/3 at 4.14 Å and 1/3 at 5.85 Å, +61. With each relaxed and with the full k-points, the best other state of short period lies 67 meV per Mn higher. An order that turns over less often, as with two layers up and two down, or unevenly, as with one spin in four, lies closer to parallel spins, at +48 meV per Mn in the rougher runs, but isn't counted as the best other state. At least one more order whose period is longer than the shortest in its direction lies closer too, and isn't counted either. The list leaves out further states, from +78 up.", "Band gap (revPBE): none, so it is a metal. The density of states at the Fermi level, averaged over about 0.1 eV, is 0.69 per eV per atom. Its spin polarisation is 33%, in favour of the minority spin."]}, "run_times": {"this_calculation": ["revPBE single point, 10 runs (spin-polarised): from 3 s (4 atoms, 9×9×9 k-mesh, light settings) to 44 s (8 atoms, 864 k-points) on 4 vCPUs, summing to 2.2 min.", "revPBE relaxation, 2 runs (4 atoms, spin-polarised): 24 s (9×9×9 k-mesh, 5 steps) and 29 s (16×16×16 k-mesh, 4 steps) on 4 vCPUs.", "revPBE relaxation (8 atoms, 864 k-points, spin-polarised, 4 steps): 25 s on 16 vCPUs (Intel Xeon).", "revPBE single point with band energies (4 atoms, 16×16×16 k-mesh, bands at 145 k-points, spin-polarised): 31 s on 4 vCPUs (Intel Xeon).", "Together these used 21 vCPU-minutes."]}}